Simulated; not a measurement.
{"formula": "KBaCuBr4", "space_group": "P2_1/m", "property": "refractive index and optical absorption", "method": {"name": "r²SCAN+rVV10 by independent particles, moved to HSE06's gap, without excitons, local fields, phonons or spin–orbit coupling", "program": "dft", "known_error": "In our tests on 54 crystals with direct gaps over 1.2 eV, it missed the refractive index measured below the gap by 3% on average, while Abbe numbers were about a quarter too high, and absorption near the edge was often only half the measured."}, "notes": ["The onsets share the error of HSE06's gap. In our tests on 80 compounds of Cu or Ag, HSE06 missed the measured gap by 0.35 eV on average, and was usually too narrow.", "The remaining notes are on the crystal's structure and ground state.", "r²SCAN binds monovalent Cu in halides too weakly against divalent Cu and the metal, by 0.3 to 0.5 eV for each Cu atom in our tests against measurement. So it makes the real CuCl, CuBr and CuI unstable, and halides with less Cu too stable.", "r²SCAN+rVV10 puts Cu's and Ag's filled d levels too high, so such a compound's gap is typically 1 to 2 eV too narrow, and can close."], "values": {"refractive_index_at_long_wavelengths": 1.82, "electronic_permittivity": 3.31, "refractive_index_at_589_nm": 1.86, "refractive_index_at_589_nm_by_polarisation": {"along b": 1.83, "at 39° from c": 1.86, "at 20° from a": 1.87}, "birefringence_at_long_wavelengths": 0.04, "birefringence_at_589_nm": 0.044, "abbe_number": 31, "onset_of_direct_absorption_at_1_per_μm_eV": 4.23, "onset_above_band_gap_eV": 0.28, "onset_of_direct_absorption_at_10_per_μm_eV": 5.15, "direct_absorption_at_589_nm_per_μm": 0, "efficiency_of_an_ideal_solar_cell_0.5_μm_thick_by_direct_absorption_percent": 0.0}, "structure": {"cell": {"a": 7.044, "b": 7.207, "c": 9.017, "beta": 108.44}, "sites": [["K", "2e", 0.2461, 0.25, 0.4373], ["Ba", "2e", 0.2664, 0.25, 0.9428], ["Cu", "2e", 0.7298, 0.25, 0.8064], ["Br", "2e", 0.9021, 0.25, 0.0869], ["Br", "2e", 0.9099, 0.25, 0.6209], ["Br", "4f", 0.488, 0.507, 0.7499]], "relaxed_in": "r²SCAN+rVV10", "starting_structure": "a calculated one from the Alexandria database"}, "ground_state": {"method": "r²SCAN+rVV10", "program": "dft", "energy_above_hull_meV_per_atom": 29, "magnetic_order": "none"}, "notes_on_the_results": {"notes": ["Every transition is moved up by 1.13 eV, which makes the least direct gap 3.99 eV, as in HSE06. The band gap in HSE06 is 3.96 eV, and without phonons nothing is absorbed between the two.", "The transition across r²SCAN+rVV10's least direct gap, at Γ, is weak: its Kane energy 2|p|²/m is 0.31 eV, as a mean over polarisations. The first transition at that point whose mean Kane energy is 1 eV or more lies 2.13 eV higher.", "Some polarisation reaches 1 per μm at 4.10 eV, and at 4.36 eV all of them do, a spread of 0.26 eV. The first polarisation lies along b and the last perpendicular to the bc plane, 90° apart.", "Up to 11 eV, the mean ε₂, smoothed by 0.1 eV, has peaks of 1.6 at 5.7 eV and 5.8 at 9.0 eV."]}, "run_times": {"this_property": ["HSE06 single point with band energies (14 atoms, 24 k-points, bands at 5 k-points): 30 s on 16 vCPUs (Intel Xeon).", "r²SCAN+rVV10 single point with independent-particle optics (14 atoms, 40 k-points, 152 bands, k·p interpolation between the k-points): 3.4 min on 4 vCPUs (Intel Xeon).", "r²SCAN+rVV10 single point with independent-particle optics (14 atoms, 40 k-points, 1 k-point for the optics, 42 empty bands): 90 s on 4 vCPUs (Intel Xeon).", "Together these used 27 vCPU-minutes."]}}